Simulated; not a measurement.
{"material": "amorphous SiO₂/largely crystalline HfO₂ with an oxide layer of 75% Th and 25% B", "family": "dipole layers between amorphous silica and largely crystalline hafnia", "design": {"dopant": "B", "codopant": "Th", "share": 75}, "added_cations_1e14_per_cm2": {"B": 1.81, "Th": 5.44}, "method": "Learned potentials made this structure. NEP89 quenched the two films, and PET-MAD relaxed them, and then, with every mass set to 25 u, melted the middle of the stack at 5000 K, held it at 3200 K for 4.5 ps, cooled it to 1400 K in 9 ps and then to 100 K, and relaxed it. r²SCAN at 500 eV (PAW, Γ point, dipole correction) then relaxed it for up to 12 steps, towards 0.12 eV/Å. Atoms tagged 0 stayed where the potentials put them, and those tagged 2 moved as one body. The undoped stacks' and crystalline oxides' values were calculated beforehand in the DFT code, with the same PAW files. A threshold shift is the vacuum step of a blank, which is the same stack with a layer of HfO₂, less this stack's.", "check_against_measurements": "This method missed its check: for six elements, differences between mean shifts were 0.32 V off, where 0.25 was allowed and predicting no change gives 0.44. That supports a large change's direction, and not its size. The other quantities are unchecked. No measured shift was compared for B. No measured shift was compared for Th.", "limits": "There is no silicon channel, gate metal or fixed charge, and the layer was put at the interface by hand. The potentials have no explicit long-range electrostatics. PET-MAD's energies favour large dipoles more than r²SCAN's do, so it probably exaggerates differences between layers. The slab's free faces can set its gap. The melt's height is fixed by an assumed volume for each oxide, which the added thickness mostly repeats.", "note": "This is one small glass. Its step scatters from glass to glass by 0.6 to 1.2 V, depending on the layer, so only the mean of many is a prediction. A state's shares are as the DFT code divides it among the atoms, and another division would give other shares.", "zero_of_the_shifts": "The blank only adds HfO₂ to HfO₂, which should shift nothing, yet its vacuum step lies 0.26 ± 0.05 V from that of the stack with no layer, for an unknown cause. So the zero of these shifts is unsure by about that much, and those from the blank were mostly more negative than the measured ones.", "threshold_shift_of_all_cells_V": {"mean": -0.376, "standard_error": 0.064, "cells": 128, "mean_from_the_stack_with_no_layer": -0.111}, "r2SCAN": {"vacuum_step_hafnia_less_silica_eV": -1.697, "slab_gap_eV": 3.994, "highest_filled_state_shares": {"O": 0.91, "Si": 0.01, "Hf": 0.01, "Th": 0.04, "B": 0.03}, "lowest_empty_state_shares": {"O": 0.4, "Si": 0.0, "Hf": 0.58, "Th": 0.02, "B": 0.0}, "threshold_shift_V": 0.104, "largest_force_left_eV_per_angstrom": 0.093, "dopants": {"B": {"effective_coordination_number": 2.89, "oxygen_bond_angstrom": 1.377, "share_of_its_oxygens_on_Si": 0.0, "share_of_its_oxygens_on_Hf": 0.5}, "Th": {"effective_coordination_number": 5.62, "oxygen_bond_angstrom": 2.346, "share_of_its_oxygens_on_Si": 0.32, "share_of_its_oxygens_on_Hf": 0.55}}, "Si_O_Si_bridges": 44, "oxygens_on_one_Si": 8, "O_O_bonds": 0}, "structure_from_the_learned_potentials": {"cell_angstrom": [10.5, 10.5, 29.0], "elements": "O O O Si O Si O Si O O O Si Si O Si O Si O O Si O O O Si Si O O O Si Si O Si O Si O Si O Si O Si O O Si O Si O O O O Si O O O O O O O O O O Si O Si O Si O O O O O Si O O O O O Hf O Hf Hf Hf Hf O O O O Hf O O Hf O O Hf O O Hf O O Hf O O O Hf O O O O Hf O Hf Hf O O O Hf O Hf O Hf O Hf O O Hf O O O O O O O O O O Hf Hf O Hf O Hf O O Hf O O Th O O O Th O O O Th O B O Th O O B Th O O O Th O", "tags": "00010110010111000001011011011100011010101001101101001010110000110101000111112111221121212222221222112111212122122211121211122221211211212212211211111111111111111111111", "positions_angstrom": [[5.747, 2.725, 7.725], [1.735, 3.892, 5.756], [0.318, 4.396, 7.903], [6.301, 3.045, 9.168], [6.294, 5.914, 7.585], [4.619, 2.915, 11.455], [2.198, 4.606, 10.146], [0.259, 4.372, 6.275], [9.318, 0.576, 5.495], [9.681, 5.745, 14.186], [5.131, 6.697, 5.489], [0.56, 9.132, 11.992], [0.734, 4.84, 9.417], [0.774, 2.182, 12.19], [8.843, 1.992, 6.155], [10.344, 5.91, 5.872], [7.461, 5.685, 8.687], [9.013, 8.357, 6.134], [1.593, 8.544, 7.859], [6.034, 9.234, 11.638], [6.5, 4.325, 5.534], [5.496, 9.042, 10.093], [9.827, 9.967, 12.601], [5.953, 2.95, 6.136], [1.43, 8.001, 9.381], [4.811, 8.934, 12.636], [3.918, 0.04, 8.721], [10.232, 3.876, 10.324], [10.384, 6.182, 12.798], [4.197, 8.94, 9.119], [9.634, 3.344, 5.665], [9.035, 6.769, 6.336], [1.346, 0.962, 8.527], [2.512, 5.025, 11.707], [3.901, 1.499, 11.458], [6.416, 5.857, 5.956], [0.484, 8.881, 10.389], [2.049, 9.017, 6.376], [6.914, 1.755, 9.918], [10.226, 0.905, 8.558], [7.208, 6.584, 9.96], [4.352, 7.884, 7.828], [3.193, 3.701, 6.484], [0.774, 6.501, 9.424], [7.617, 6.693, 11.504], [0.735, 9.336, 5.519], [2.948, 8.255, 9.947], [6.107, 2.748, 12.233], [9.304, 1.963, 7.724], [7.159, 1.668, 11.515], [8.743, 6.346, 7.909], [9.842, 10.011, 7.831], [0.638, 9.037, 17.362], [4.4, 3.028, 5.571], [7.254, 8.19, 11.944], [3.531, 5.275, 6.965], [5.049, 3.597, 10.048], [3.532, 3.846, 12.268], [7.236, 1.981, 5.82], [2.794, 10.474, 6.484], [9.833, 9.723, 6.231], [7.792, 6.409, 5.381], [10.09, 2.442, 11.146], [8.587, 2.391, 11.946], [3.943, 6.858, 6.592], [9.874, 1.201, 10.102], [7.516, 4.09, 9.004], [9.209, 6.359, 11.688], [2.828, 7.73, 5.778], [3.059, 2.506, 7.606], [2.815, 0.906, 7.836], [6.827, 0.159, 11.931], [1.704, 0.171, 19.371], [6.832, 6.394, 14.964], [0.176, 6.789, 18.592], [8.917, 8.764, 15.364], [0.306, 5.514, 23.188], [3.513, 9.891, 15.071], [9.559, 10.479, 14.487], [0.31, 8.771, 19.298], [2.056, 8.178, 22.084], [7.304, 5.514, 23.188], [5.455, 5.727, 18.855], [3.799, 9.674, 18.243], [7.306, 6.767, 21.605], [5.89, 8.202, 19.907], [9.055, 8.178, 22.087], [3.978, 4.613, 16.654], [7.303, 4.043, 21.801], [5.552, 2.927, 22.091], [0.304, 9.293, 21.801], [9.053, 4.366, 23.616], [7.306, 0.262, 23.194], [7.303, 1.516, 21.613], [1.994, 9.706, 12.512], [0.305, 0.261, 23.195], [5.559, 9.615, 23.616], [2.055, 4.364, 23.618], [4.15, 3.865, 18.581], [9.461, 10.443, 19.528], [7.307, 9.295, 21.797], [5.92, 9.689, 15.088], [7.477, 9.847, 19.463], [0.906, 0.324, 14.918], [5.55, 1.559, 23.567], [3.566, 1.944, 18.14], [2.053, 6.807, 23.556], [9.326, 2.844, 16.629], [5.554, 6.81, 23.558], [3.803, 5.514, 23.187], [7.34, 6.62, 19.383], [3.801, 4.041, 21.798], [9.053, 9.613, 23.619], [9.056, 1.557, 23.567], [6.101, 5.383, 16.636], [8.076, 4.846, 19.312], [0.739, 4.93, 19.216], [2.052, 1.554, 23.569], [7.258, 3.042, 19.253], [5.552, 4.369, 23.613], [3.98, 0.672, 19.582], [5.334, 3.026, 20.04], [8.182, 1.943, 17.873], [2.052, 2.924, 22.093], [0.304, 6.766, 21.603], [3.805, 6.767, 21.603], [2.057, 9.612, 23.614], [8.797, 8.084, 19.929], [9.057, 6.808, 23.56], [5.129, 7.299, 16.749], [6.031, 3.584, 17.716], [0.304, 1.514, 21.611], [7.714, 6.721, 17.395], [8.949, 1.833, 14.934], [9.053, 2.926, 22.092], [0.218, 1.57, 19.455], [3.802, 1.515, 21.611], [5.557, 8.178, 22.084], [9.227, 2.817, 20.05], [3.807, 0.262, 23.194], [3.809, 9.294, 21.8], [0.431, 1.699, 17.425], [6.891, 8.254, 16.007], [0.305, 4.041, 21.801], [5.385, 4.107, 14.929], [3.115, 7.96, 13.665], [0.07, 4.412, 17.453], [4.797, 1.092, 14.11], [8.012, 4.273, 16.043], [2.119, 0.236, 16.886], [1.664, 7.206, 15.36], [2.657, 5.342, 18.925], [3.233, 6.389, 12.128], [10.284, 6.895, 16.279], [1.047, 5.1, 12.453], [4.828, 10.428, 14.743], [2.07, 8.119, 19.998], [2.648, 1.449, 13.339], [0.636, 7.656, 12.791], [1.65, 3.076, 19.883], [4.106, 3.841, 15.473], [3.926, 7.45, 18.76], [3.142, 3.024, 15.027], [6.805, 5.555, 12.28], [7.308, 9.31, 17.669], [7.431, 4.32, 13.893], [5.925, 0.558, 19.542]]}, "structure_after_r2SCAN": {"cell_angstrom": [10.5, 10.5, 29.0], "elements": "O O O Si O Si O Si O O O Si Si O Si O Si O O Si O O O Si Si O O O Si Si O Si O Si O Si O Si O Si O O Si O Si O O O O Si O O O O O O O O O O Si O Si O Si O O O O O Si O O O O O Hf O Hf Hf Hf Hf O O O O Hf O O Hf O O Hf O O Hf O O Hf O O O Hf O O O O Hf O Hf Hf O O O Hf O Hf O Hf O Hf O O Hf O O O O O O O O O O Hf Hf O Hf O Hf O O Hf O O Th O O O Th O O O Th O B O Th O O B Th O O O Th O", "tags": "00010110010111000001011011011100011010101001101101001010110000110101000111112111221121212222221222112111212122122211121211122221211211212212211211111111111111111111111", "positions_angstrom": [[5.747, 2.725, 7.725], [1.735, 3.892, 5.756], [0.318, 4.396, 7.903], [6.287, 3.055, 9.172], [6.294, 5.914, 7.585], [4.555, 2.91, 11.421], [2.15, 4.554, 10.161], [0.259, 4.372, 6.275], [9.318, 0.576, 5.495], [9.614, 5.67, 14.212], [5.131, 6.697, 5.489], [0.475, 9.06, 11.993], [0.698, 4.818, 9.426], [0.689, 2.164, 12.201], [8.843, 1.992, 6.155], [10.344, 5.91, 5.872], [7.461, 5.685, 8.687], [9.013, 8.357, 6.134], [1.593, 8.544, 7.859], [5.96, 9.198, 11.666], [6.5, 4.325, 5.534], [5.462, 9.021, 10.111], [9.727, 9.884, 12.585], [5.953, 2.95, 6.136], [1.414, 7.982, 9.378], [4.733, 8.901, 12.658], [3.918, 0.04, 8.721], [10.175, 3.858, 10.316], [10.298, 6.11, 12.812], [4.177, 8.935, 9.119], [9.634, 3.344, 5.665], [9.035, 6.769, 6.336], [1.346, 0.962, 8.527], [2.447, 4.995, 11.717], [3.81, 1.51, 11.374], [6.416, 5.857, 5.956], [0.443, 8.836, 10.388], [2.049, 9.017, 6.376], [6.862, 1.741, 9.912], [10.226, 0.905, 8.558], [7.185, 6.58, 9.955], [4.352, 7.884, 7.828], [3.193, 3.701, 6.484], [0.766, 6.478, 9.427], [7.517, 6.65, 11.517], [0.735, 9.336, 5.519], [2.927, 8.247, 9.938], [6.025, 2.702, 12.222], [9.304, 1.963, 7.724], [7.086, 1.633, 11.509], [8.743, 6.346, 7.909], [9.842, 10.011, 7.831], [0.465, 8.931, 17.401], [4.4, 3.028, 5.571], [7.174, 8.146, 11.983], [3.531, 5.275, 6.965], [5.035, 3.624, 10.045], [3.489, 3.835, 12.271], [7.236, 1.981, 5.82], [2.794, 10.474, 6.484], [9.833, 9.723, 6.231], [7.792, 6.409, 5.381], [10.022, 2.424, 11.141], [8.515, 2.361, 11.926], [3.943, 6.858, 6.592], [9.853, 1.178, 10.098], [7.516, 4.09, 9.004], [9.097, 6.258, 11.728], [2.828, 7.73, 5.778], [3.059, 2.506, 7.606], [2.815, 0.906, 7.836], [6.764, 0.125, 11.938], [1.512, 0.089, 19.41], [6.716, 6.293, 14.969], [-0.033, 6.673, 18.605], [8.767, 8.635, 15.368], [0.09, 5.398, 23.195], [3.404, 9.896, 15.075], [9.406, 10.351, 14.472], [0.104, 8.653, 19.327], [1.841, 8.063, 22.09], [7.088, 5.399, 23.195], [5.238, 5.638, 18.821], [3.589, 9.58, 18.253], [7.09, 6.651, 21.611], [5.672, 8.087, 19.906], [8.839, 8.062, 22.093], [3.764, 4.461, 16.651], [7.087, 3.927, 21.807], [5.336, 2.811, 22.097], [0.088, 9.178, 21.807], [8.837, 4.251, 23.622], [7.09, 0.147, 23.201], [7.087, 1.4, 21.619], [1.901, 9.636, 12.525], [0.089, 0.146, 23.201], [5.344, 9.5, 23.622], [1.839, 4.249, 23.624], [3.92, 3.761, 18.579], [9.255, 10.334, 19.535], [7.092, 9.18, 21.804], [5.802, 9.627, 15.133], [7.275, 9.734, 19.474], [0.748, 0.175, 14.919], [5.334, 1.443, 23.573], [3.347, 1.835, 18.14], [1.837, 6.691, 23.562], [9.126, 2.71, 16.628], [5.339, 6.694, 23.564], [3.588, 5.399, 23.193], [7.123, 6.504, 19.385], [3.585, 3.926, 21.804], [8.837, 9.498, 23.625], [8.84, 1.441, 23.573], [5.926, 5.258, 16.645], [7.787, 4.713, 19.324], [0.531, 4.802, 19.209], [1.836, 1.439, 23.575], [7.028, 2.879, 19.253], [5.336, 4.253, 23.619], [3.783, 0.586, 19.589], [5.091, 2.898, 20.044], [7.974, 1.811, 17.865], [1.837, 2.808, 22.1], [0.088, 6.65, 21.609], [3.589, 6.651, 21.609], [1.841, 9.497, 23.62], [8.587, 7.966, 19.945], [8.841, 6.692, 23.567], [4.947, 7.188, 16.696], [5.82, 3.467, 17.733], [0.089, 1.399, 21.618], [7.521, 6.598, 17.408], [8.812, 1.693, 14.94], [8.837, 2.811, 22.098], [0.011, 1.451, 19.462], [3.586, 1.4, 21.617], [5.342, 8.063, 22.09], [9.026, 2.727, 20.047], [3.591, 0.146, 23.2], [3.593, 9.179, 21.806], [0.234, 1.588, 17.437], [6.735, 8.146, 16.019], [0.089, 3.926, 21.807], [5.198, 4.042, 14.925], [3.02, 7.907, 13.711], [-0.134, 4.302, 17.452], [4.738, 1.005, 14.028], [7.814, 4.143, 16.05], [1.94, 0.132, 16.879], [1.573, 7.188, 15.395], [2.448, 5.251, 18.895], [3.131, 6.378, 12.119], [10.154, 6.814, 16.282], [0.971, 5.047, 12.455], [4.737, 10.38, 14.73], [1.87, 8.012, 20.003], [2.585, 1.361, 13.268], [0.53, 7.59, 12.797], [1.457, 2.986, 19.89], [3.943, 3.706, 15.468], [3.717, 7.35, 18.727], [3.005, 2.851, 15.022], [6.654, 5.532, 12.263], [7.123, 9.172, 17.691], [7.285, 4.299, 13.889], [5.738, 0.47, 19.528]]}, "run_times": ["melt and quench of 2 cells with the learned potential PET-MAD, 64 runs (167 atoms): 2,367 to 5,486 s each on 4 vCPUs (AMD EPYC, Intel Xeon).", "r²SCAN relaxation, 128 runs (167 atoms): 151 to 1,305 s each on 16 vCPUs (AMD EPYC, Intel Xeon).", "HSE06 single point, 4 runs (167 atoms): 779 to 1,494 s each on 16 vCPUs (AMD EPYC, Intel Xeon)."]}